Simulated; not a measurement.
{"formula": "Mn4P6N12S", "space_group": "I-43m", "property": "magnetic ordering temperature, exchange couplings and magnons", "method": {"name": "r²SCAN linear response, with a classical Monte Carlo", "program": "The DFT code and UppASD 6.0.2"}, "notes": ["The spins are turned slightly, with all the electrons free to relax, and the energy is mapped on E = −Σ J e·e over pairs of unit vectors, so a positive J favours parallel spins.", "The Curie–Weiss temperature is much rougher than an ordering temperature, and can have the wrong sign where couplings compete.", "A coupling's neighbours are the number of such pairs that an atom of its first site has, on average.", "With the same couplings, quantum spins S would have mean-field and Curie–Weiss temperatures (S + 1)/S times as large as these classical ones.", "The remaining notes are on the crystal's structure and ground state.", "r²SCAN can choose the wrong magnetic order, or give one to a crystal that really has none."], "caution": "Some of these results are doubtful; see the notes after them.", "values": {"neel_temperature_K": 13, "mean_field_temperature_K": 84, "curie_weiss_temperature_K": -270, "model_keeps_the_order": true, "magnon_bandwidth_meV": 8.5, "fastest_magnon_speed_km_per_s": 4.1, "mean_spins_with_what_they_induce_μB": {"Mn": 4.96}, "chief_couplings": [{"pair": "Mn–Mn", "distance_Å": 3.92, "neighbours": 3, "spins": "67% opposed", "J_meV": -17.4}, {"pair": "Mn–Mn", "distance_Å": 4.59, "neighbours": 6, "spins": "67% opposed", "J_meV": -2.1}, {"pair": "Mn–Mn", "distance_Å": 6.19, "neighbours": 6, "spins": "67% opposed", "J_meV": -0.5}]}, "structure": {"cell": {"a": 8.31}, "sites": [["Mn", "8c", 0.1669, 0.1669, 0.1669], ["P", "12d", 0.25, 0.5, 0], ["N", "24g", 0.1424, 0.1424, 0.4182], ["S", "2a", 0, 0, 0]], "relaxed_in": "r²SCAN", "starting_structure": "a guess, made by putting other elements into another crystal's structure, and relaxing or resizing it with learned potentials"}, "ground_state": {"method": "r²SCAN", "program": "dft", "energy_above_hull_meV_per_atom": 0, "magnetic_order": "antiferromagnetic"}, "notes_on_the_results": {"notes": ["In this calculation it is an insulator.", "All of one atom's couplings add up to: Mn +21.7 meV. In such a sum each counts as positive where it favours this order. The model fades them out between 7 and 14 Å, and each sum is of the faded ones, though the chief couplings are given whole. In the model, parallel spins lie 46 meV per spin above this order, with the structure held.", "In the model this order is stable against every small turn, so no spiral, canting or other order lies lower.", "Couplings that oppose this order cancel 53% of those that favour it. The Monte Carlo's figure is sensitive to errors in that share.", "The magnons are from linear spin-wave theory without anisotropy. The lowest branch's long waves travel at up to 0.15 km/s. Another branch, with little or no gap, reaches 4.1 km/s, by the same theory in our own scripts. The second is taken as the magnons' speed.", "The response is on a k-mesh of 64 points, with a smearing of 0.05 eV.", "For Cr, Mn, Fe and Ni, r²SCAN's couplings are usually too strong (judging by Alaei et al., arXiv:2504.15764). Classical spins order too low, which partly hides that in the temperature.", "The remaining notes are on the crystal's structure and ground state.", "Without a U, the gap in r²SCAN of a compound with moments on an open d shell can be several times too narrow."]}, "run_times": {"this_property": ["r²SCAN single point (23 atoms, 4×4×4 k-mesh, spin-polarised, light settings): 33 s on 4 vCPUs (AMD EPYC).", "r²SCAN single point with exchange couplings (23 atoms, 4×4×4 k-mesh, spin-polarised): 2.5 min on 16 vCPUs (Intel Xeon).", "UppASD, classical Heisenberg Monte Carlo temperature scan with the model's ground state and spin waves (4 spins and 304 couplings per cell, supercells of some thousands of spins): 1.7 min on 2 vCPUs (AMD EPYC).", "Together these used 46 vCPU-minutes."]}}